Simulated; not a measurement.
{"formula": "Nb5Rh6Au", "space_group": "Immm", "property": "relaxed structure and formation energy", "method": {"name": "r²SCAN", "program": "dft", "known_error": "On alloys and other crystals with few anions or none in our tests, it missed measured formation enthalpies by 0.05 eV per atom and volumes by 1.5% on average. Its competing phases and elements may have used any of our builds. Put on one zero, their energies agreed within 0.13 meV per atom in nine of ten, but about one magnetic run in fifty ended in another state."}, "notes": ["A learned potential took the relaxation's first steps, and DFT finished it. No distortion of lower symmetry was looked for, except any that an order of spins or orbitals brings, so the crystal may be unstable against one.", "The values with spin–orbit coupling rest on a further run, with no atom moved. All the others leave it out.", "The hull is built from a list of measured and predicted phases of these elements, in the same method. Most of those were relaxed by a learned potential and then loosely by DFT, which in a few left the potential's cell as it was.", "In our tests the cohesive energies of 22 transition metals missed by 0.4 eV per atom on average, and a compound carries its elements' errors in proportion.", "The states at the Fermi level are averaged over about 0.1 eV.", "A label such as Nb1 counts that element's sites, in the structure's order.", "The formation energy is relative to bcc Nb, fcc Rh and fcc Au.", "Our list of phases has no other structure of this formula, so none was compared."], "structure": {"cell": {"a": 4.043, "b": 7.643, "c": 12.086}, "sites": [["Nb", "2a", 0, 0, 0], ["Nb", "4i", 0, 0, 0.3304], ["Nb", "4j", 0.5, 0, 0.1553], ["Rh", "4h", 0, 0.2463, 0.5], ["Rh", "8l", 0, 0.2523, 0.1689], ["Au", "2d", 0.5, 0, 0.5]], "relaxed_in": "r²SCAN", "before_relaxation": {"source": "a calculated one from the Alexandria database", "space_group": "Immm", "cell": {"a": 4.073, "b": 7.72, "c": 12.192}, "sites": [["Nb", "2a", 0, 0, 0], ["Nb", "4i", 0, 0, 0.3307], ["Nb", "4j", 0.5, 0, 0.1567], ["Rh", "4h", 0, 0.2476, 0.5], ["Rh", "8l", 0, 0.2513, 0.1689], ["Au", "2d", 0.5, 0, 0.5]]}}, "values": {"formation_energy_eV_per_atom": -0.422, "energy_above_hull_meV_per_atom": 30, "cohesive_energy_eV_per_atom": 6.11, "band_gap_eV": 0.0, "states_at_fermi_level_per_eV_per_atom": 0.69, "unenhanced_sommerfeld_coefficient_mJ_per_K2_per_mol_of_atoms": 1.62, "density_g_per_cm3": 11.37, "volume_Å3_per_atom": 15.56, "magnetic_order": "none", "formation_energy_with_spin_orbit_eV_per_atom": -0.428, "band_gap_with_spin_orbit_eV": 0.0, "states_at_fermi_level_with_spin_orbit_per_eV_per_atom": 0.69, "dimensions_of_bonding": 3, "is_polar": false, "nearest_neighbours_Å": {"Nb–Rh": 2.7, "Nb–Nb": 2.76, "Rh–Au": 2.76}, "neighbours": {"Nb1": "4 Nb at 2.76 Å and 8 Rh (4 at 2.80 and 4 at 2.81 Å) [cuboctahedron]", "Nb2": "8 Rh (2 at 2.74, 4 at 2.77 and 2 at 2.78 Å), 2 Au at 2.88 Å and 2 Nb at 2.93 Å [cuboctahedron]", "Nb3": "8 Rh (2 at 2.70, 4 at 2.80 and 2 at 2.85 Å) and 4 Nb (2 at 2.76 and 2 at 2.93 Å) [cuboctahedron]", "Rh1": "6 Nb (2 at 2.70, 2 at 2.78 and 2 at 2.80 Å), 2 Au at 2.76 Å and 4 Rh at 2.87 Å [cuboctahedron]", "Rh2": "7 Nb at 2.74 to 2.85 Å, 1 Au at 2.78 Å and 4 Rh (2 at 2.82 and 2 at 2.87 Å) [cuboctahedron]", "Au": "8 Rh (4 at 2.76 and 4 at 2.78 Å) and 4 Nb at 2.88 Å [cuboctahedron]"}, "lowest_mixture_of_other_formulas": [{"formula": "NbRh3", "space_group": "P6_3/mmc", "share_of_atoms": 0.417, "formation_energy_eV_per_atom": -0.582, "structure_is_from": "the Materials Project"}, {"formula": "NbRh", "space_group": "P4/mmm", "share_of_atoms": 0.375, "formation_energy_eV_per_atom": -0.452, "structure_is_from": "the Materials Project"}, {"formula": "Nb3Au2", "space_group": "I4/mmm", "share_of_atoms": 0.208, "formation_energy_eV_per_atom": -0.193, "structure_is_from": "the Materials Project"}], "energy_above_that_mixture_meV_per_atom": 30}, "notes_on_the_results": {"notes": ["No lower state came from starting with parallel or opposed spins."]}, "run_times": {"relaxation_and_ground_state": ["The learned potential PET-MAD, first guess at the structure, which DFT may not use (12 atoms): 16 s on 4 vCPUs (AMD EPYC).", "r²SCAN single point, 9 runs (12 atoms): from 10 s (192 k-points, light settings) to 55 s (189 k-points, spin-polarised, light settings) on 4 vCPUs, summing to 4.0 min.", "r²SCAN single point, 3 runs: from 11 s (12 atoms, 540 k-points) to 24 s (24 atoms, 96 k-points, spin-polarised, light settings) on 16 vCPUs (AMD EPYC), summing to 57 s.", "r²SCAN relaxation, 2 runs (12 atoms, 6 steps): 13 s (189 k-points) and 21 s (540 k-points) on 16 vCPUs (AMD EPYC).", "r²SCAN single point with band energies (12 atoms, 288 k-points, bands at 193 k-points): 15 s on 16 vCPUs (AMD EPYC).", "r²SCAN single point with density of states (12 atoms, 128 k-points, 1,024-point k-mesh for the density of states): 12 s on 16 vCPUs (AMD EPYC).", "r²SCAN+SOC single point with density of states (12 atoms, 128 k-points, 1,024-point k-mesh for the density of states): 38 s on 16 vCPUs (AMD EPYC).", "Together these used 59 vCPU-minutes."]}}